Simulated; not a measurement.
{"material": "amorphous Ta₉₄Al₆ oxide", "nominal_atomic_percent": {"Al": 1.74, "O": 70.93, "Ta": 27.33}, "how_its_cells_were_made": "The learned potential PET-MAD-S 1.6 cooled 6 melts of about 102 atoms (starting temperature 4100 to 4500 K) at 90 to 98 K/ps, with its pressure corrected to DFT's, to 45% of their starting temperature, and then to 300 K in a few ps. VASP, in r²SCAN+rVV10 without spin, then relaxed each glass's atoms and volume at 0 K. Springs kept the hot anions from pairing. So fast a quench leaves more disorder than a real glass has, and the composition may really crystallise or unmix.", "cell": "Number 5 of 6. One cell's values scatter about the glass's.", "atoms_in_the_cell": {"Al": 2, "O": 73, "Ta": 28}, "structure": {"method": "A learned potential's quench, last relaxed in r²SCAN+rVV10 by our DFT code.", "cubic_cell_side_angstrom": 11.209, "positions_angstrom": {"Al": [[11.15, 4.53, 8.2], [3.01, 0.2, 6.29]], "O": [[1.68, 7.82, 6.12], [10.04, 6.18, 3.21], [5.65, 3.76, 5.98], [6.88, 11.19, 5.21], [9.67, 0.38, 5.68], [2.96, 3.5, 5.65], [1.32, 4.67, 9.34], [7.37, 6.54, 1.3], [1.41, 6.78, 0.18], [10.73, 2.28, 4.01], [3.88, 3.7, 8.23], [3.32, 9.74, 6.04], [4.04, 5.29, 10.29], [2.74, 8.29, 3.47], [6.81, 0.21, 1.24], [5.08, 5.97, 7.81], [0.59, 10.9, 8.38], [3.03, 9.94, 9.92], [1.85, 9.45, 0.92], [4.16, 1.08, 5.31], [8.77, 10.33, 3.85], [5.35, 8.27, 5.03], [7.98, 4.37, 0.25], [5.55, 1.99, 3.57], [2.95, 7.34, 8.96], [7.08, 6.23, 6.09], [0.24, 8.24, 2.42], [5.22, 0.09, 10.03], [2.58, 4.03, 0.57], [9.5, 0.3, 1.97], [7.08, 9.15, 10.71], [0.35, 10.18, 4.28], [6.95, 8.75, 2.96], [7.94, 3.75, 7.79], [10.28, 2.33, 0.2], [4.18, 1.02, 1.44], [9.97, 4.24, 9.47], [3.93, 7.51, 0.13], [7.7, 2.68, 5.13], [4.87, 5.37, 1.82], [10.97, 4.42, 1.69], [3.88, 6.23, 5.36], [6.94, 2.24, 10.17], [1.93, 5.95, 2.43], [0.63, 4.57, 4.42], [9.71, 9.6, 7.33], [9.28, 4.68, 5.33], [10.94, 6.17, 7.67], [2.31, 5.48, 7.17], [6.54, 1.47, 7.4], [3.05, 10.78, 3.41], [8.39, 3.91, 2.72], [6.02, 3.13, 1.26], [6.75, 5.69, 3.65], [1.54, 0.74, 10.99], [0.75, 8.39, 9.21], [10.35, 10.57, 10.65], [9.85, 1.75, 8.32], [8.34, 8.35, 5.27], [8.92, 8.84, 1.14], [7.07, 9.81, 7.37], [9.3, 8.11, 9.6], [8.07, 0.04, 9.2], [1.41, 1.1, 6.07], [2.27, 2.36, 3.45], [3.42, 0.55, 7.93], [4.01, 2.17, 10.42], [9.91, 6.31, 0.34], [1.71, 2.12, 8.99], [0.33, 3.32, 6.91], [6.77, 6.68, 10.01], [5.23, 8.66, 8.86], [0.68, 0.29, 2.28]], "Ta": [[8.35, 10.09, 5.98], [11.06, 0.68, 0.57], [7.95, 10.09, 2.1], [0.17, 6.48, 1.8], [3.1, 0.59, 9.72], [2.87, 3.77, 9.81], [3.4, 8.09, 5.18], [9.78, 4.26, 0.08], [10.0, 4.35, 3.62], [6.83, 4.84, 1.89], [1.29, 3.0, 5.04], [4.06, 4.76, 6.6], [10.43, 9.53, 9.03], [2.33, 8.34, 10.62], [4.98, 6.85, 9.4], [8.2, 7.52, 11.06], [6.14, 1.67, 5.38], [6.46, 10.07, 9.21], [7.87, 1.89, 8.61], [3.77, 1.28, 3.27], [1.54, 9.68, 2.79], [10.34, 0.34, 3.84], [1.41, 6.96, 7.72], [0.41, 1.44, 7.77], [7.56, 4.4, 6.11], [5.72, 1.55, 0.37], [6.88, 7.41, 4.52], [3.23, 5.71, 1.04]]}}, "density": {"method": "The volume that VASP's r²SCAN+rVV10 gave after the learned potential's quench.", "known_error": "It was 4% from the measured density (root mean square) in 45 oxide glasses and dense films.", "g_per_cm3": 7.41}, "thermal_conductivity": {"method": "Calculated by the harmonic theory of Allen and Feldman, in r²SCAN+rVV10 without spin, by our plane-wave PAW DFT code. That relaxed the cell's atoms again at its volume, to 0.003 eV/Å, and found its force constants by perturbation theory, at 500 eV and Γ. They were interpolated to 4×4×4 wavevectors, with the long-ranged forces of the Born charges. A mode's diffusivity sums its couplings to the others by the heat flux, and we gave that sum's delta function a Gaussian's standard deviation of 1.1 meV, which is four spacings of the lower half of the modes. The modes have Bose–Einstein statistics, and the structure is frozen at every temperature. Anharmonicity, the long free paths of sound waves, any electrons' heat and a film's interfaces are left out.", "known_error": "It usually reads low, and it failed its check on films. For about 55 bulk oxide glasses at room temperature, it gave a median 0.8 of the measured value, and 0.65 to 1.1 for eight in ten. About a quarter of those were measured as diffusivities, which we multiplied by our own heat capacities. For 19 oxide and nitride films the median was 0.8 too, but that range was 0.5 to 1.6, and it predicted the changes between one laboratory's films no better than assuming none. In–Zn and In–Ga–Zn oxides read 0.45 to 0.75, and no oxide of Hf or Zr could be checked. Other temperatures are nearly unchecked, and the cold values can be much lower still, as Si₃N₄'s was at 100 K.", "cautions": ["Some of these results are doubtful; see the notes after them."], "at_300_k_w_per_m_k": 0.685, "along_x_y_and_z_at_300_k_w_per_m_k": [0.677, 0.725, 0.652], "by_temperature_w_per_m_k": {"100 K": 0.369, "150 K": 0.488, "200 K": 0.574, "250 K": 0.638, "300 K": 0.685, "400 K": 0.747, "500 K": 0.783, "600 K": 0.806}, "notes_on_the_results": {"cautions": ["In this cell, some interpolated modes away from Γ are imaginary, and are left out."]}}, "dielectric_response": {"method": "Perturbation theory in r²SCAN+rVV10 by our DFT code, on a shifted 2×2×2 mesh, with the ions' part from the harmonic modes at Γ. One soft mode can dominate that part in a cell.", "known_error": "These weren't themselves checked against measurements. In 356 oxide cells both constants were a median 2% above those of a method in VASP, whose static constant erred by about 25% against measured oxides. That one was 1.6 to 1.8 times too high for five of nine films with much La or Zr, and only 0.4 to 0.6 of the four highest measured constants, those of Nb₂O₅, SrTa₂O₆, LaLuO₃ and a bismuth borate.", "electronic_dielectric_constant": 4.29, "static_dielectric_constant": 20.1, "mean_born_charges_e": {"Al": 3.33, "O": -2.48, "Ta": 6.24}}, "run_times": ["r²SCAN+rVV10 relaxation, perturbation theory with a field and Allen–Feldman sums in our DFT code (103 atoms): 1,166 s on 16 vCPUs (AMD EPYC)."]}